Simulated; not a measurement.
{"formula": "Zn3BeSe4", "space_group": "P-43m", "property": "point defect", "of": {"defect": "interstitial H"}, "method": {"name": "DD-RSH-CAM supercell at one k-point, with the atoms held where r²SCAN left them after a search in PBEsol, and corrected for its size", "program": "VASP 6.6.1, with our DFT code for the band gap and the permittivities, and pydefect 0.10.1 for the correction", "known_error": "Hydrogen's levels were 0.13 eV from measured ones on average in eight semiconductors."}, "notes": ["Charges from +1 to −1 were calculated, in a supercell of 48 atoms whose images lie 9.6 Å apart. There, at one mean-value k-point, away from Γ, VASP relaxed ten defect structures with PBEsol, and then, with r²SCAN, the best at each charge that the defect held. A relaxation stops, often at its first step in the second functional, once it is predicted to gain under 4 meV more in the first or 8 meV in the second, and that gain is counted. One that runs out of steps may have up to 50 meV left. The size correction (after Kumagai and Oba) uses a static permittivity of 9.0.", "VASP then ran DD-RSH-CAM on four of the defect's structures and on the perfect cell, with the atoms held. Those are the states that were stable in r²SCAN or might become so, and the hybrid hasn't tested any other charge. The valence-band top is the perfect cell's highest level, moved by r²SCAN's step from its k-point to the true top, and the gap of 3.6 eV is DD-RSH-CAM's by our DFT code. DD-RSH-CAM's share of exact exchange falls from 100% at short range to 16% at long range, which is the inverse of the crystal's electronic permittivity, and is half way between at 0.4 Å.", "Only its likeliest places were calculated, so a lower one may have been missed. Only the nearest neighbours are listed, so longer bonds may be left out.", "The remaining notes are on the crystal's structure and ground state.", "The gap in r²SCAN is typically 20 to 30% too narrow, by our tests."], "structure": {"cell": {"a": 5.54}, "sites": [["Zn", "3c", 0, 0.5, 0.5], ["Be", "1a", 0, 0, 0], ["Se", "4e", 0.2367, 0.2367, 0.2367]], "relaxed_in": "r²SCAN", "starting_structure": "a calculated one, made by putting other elements into a structure from the Materials Project or the Crystallography Open Database and relaxing it with the learned potential PET-OMat"}, "values": {"host_band_gap_eV": 3.6, "stable_charges": [1, -1], "transition_levels": [{"charges": "+1/-1", "above_valence_band_eV": 1.92, "below_conduction_band_eV": 1.68}]}, "ground_state": {"method": "r²SCAN", "program": "our DFT code", "energy_above_hull_meV_per_atom": 17, "magnetic_order": "none"}, "notes_on_the_results": {"notes": ["As the Fermi level rises through the gap, the defect's charge goes from +1 to −1. (+1/−1) lies 1.92 eV above the valence-band top and 1.68 eV below the conduction-band bottom. It takes more than one electron at once (negative U), and there the charge 0 lies 0.70 eV higher.", "Counting from the valence-band top, the study from r²SCAN's energies, in HSE06's gap of 3.0 eV, has (+1/−1) at 1.51 eV. That puts (+1/−1) 1.48 eV below HSE06's conduction-band bottom.", "At a charge of +1, it has 1 Se at 1.51 Å. At a charge of −1, it has 1 Be at 1.38 Å, and one Be atom has moved 1.1 Å towards it."]}, "run_times": {"this_property": ["Our DFT code, r²SCAN DFPT permittivity and Born charges with their ground state (8 atoms, 5×5×5 k-mesh, further k-points of its own for the field's response): 31 s on 4 vCPUs (AMD EPYC).", "Our DFT code, RPA@r²SCAN dielectric matrix at one q-point with its ground state (8 atoms, 4 k-points, 709 empty bands, 150 eV screening cutoff): 9 s on 16 vCPUs (AMD EPYC).", "Our DFT code, DD-RSH-CAM single point (8 atoms, 54 k-points): 20 s on 16 vCPUs (AMD EPYC).", "Our DFT code, r²SCAN single point (8 atoms, 54 k-points): 6 s on 4 vCPUs (AMD EPYC).", "Our DFT code, HSE06 single point (8 atoms, 54 k-points): 13 s on 16 vCPUs (AMD EPYC).", "Our DFT code, r²SCAN single point with band energies (8 atoms, 108 k-points, bands at 4 k-points): 8 s on 4 vCPUs (AMD EPYC).", "Our DFT code, r²SCAN DFPT Γ-point phonons, permittivity and Born charges with their ground state (8 atoms, 5×5×5 k-mesh, further k-points of its own for the field's response): 22 s on 16 vCPUs (AMD EPYC).", "pydefect, finite-size charge corrections, 17 runs: 2 to 5 s each on 4 vCPUs (AMD EPYC), summing to 66 s.", "Its runs, timed or not, include those on the perfect crystal, and the semilocal search for the defect's structures."]}}